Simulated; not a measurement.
{"formula": "Cd3ZnTe4", "space_group": "I-42m", "property": "point defect", "of": {"defect": "Cd vacancy", "site": ["Cd", "2a", 0, 0, 0]}, "method": {"name": "HSE06 supercell at one k-point, with the atoms held where r²SCAN+rVV10 left them after a search in PBEsol, and corrected for its size", "program": "VASP 6.6.1, with our DFT code for the band gap and the permittivities, and pydefect 0.10.1 for the correction", "known_error": "This sort of defect wasn't checked systematically, but donors' levels deeper than 0.1 eV were 0.3 eV from measured ones on average, and anion vacancies' 0.5 eV."}, "notes": ["Charges from +4 to −2 were calculated, in a supercell of 48 atoms whose images lie 12.0 Å apart. There, at one mean-value k-point, away from Γ, VASP relaxed 32 defect structures with PBEsol, and then, with r²SCAN+rVV10, the best at each charge that the defect held. A relaxation stops, often at its first step in the second functional, once it is predicted to gain under 4 meV more in the first or 8 meV in the second, and that gain is counted. One that runs out of steps may have up to 50 meV left. The size correction (after Kumagai and Oba) uses a static permittivity of 10.4 to 10.5 by axis. Of two sites it is on the one that is lowest at a charge of −2, by 0.01 eV in PBEsol. Its other charges were started only there, and on another site its levels may differ.", "At a charge of 0 or above, the vacancy's holes can bond the anions around it in many ways. So further starting structures brought those anions together, or moved one towards the empty site. The most promising new structures, if any, were also relaxed in r²SCAN+rVV10, and count where it finds them clearly lower. A still lower one isn't ruled out.", "The remaining notes are on the crystal's structure and ground state.", "The gap in r²SCAN+rVV10 is typically 20 to 30% too narrow, by our tests.", "With spin–orbit coupling a gap in r²SCAN+rVV10 is usually too narrow, so it needn't be nearer the real one than the gap without."], "caution": "Some of these results are doubtful; see the notes after them.", "structure": {"cell": {"a": 6.409, "c": 12.79}, "sites": [["Cd", "2a", 0, 0, 0], ["Cd", "4d", 0, 0.5, 0.25], ["Zn", "2b", 0, 0, 0.5], ["Te", "8i", 0.2377, 0.2377, 0.3803]], "relaxed_in": "r²SCAN+rVV10", "starting_structure": "a calculated one from the Alexandria database"}, "values": {"host_band_gap_eV": 1.71, "stable_charges": [2, 0, -1, -2], "transition_levels": [{"charges": "+2/0", "above_valence_band_eV": 0.32, "below_conduction_band_eV": 1.39}, {"charges": "0/-1", "above_valence_band_eV": null, "below_conduction_band_eV": null}, {"charges": "-1/-2", "above_valence_band_eV": null, "below_conduction_band_eV": null}]}, "ground_state": {"method": "r²SCAN+rVV10", "program": "our DFT code", "energy_above_hull_meV_per_atom": 4, "magnetic_order": "none"}, "notes_on_the_results": {"notes": ["VASP then ran HSE06 on six of the defect's structures and on the perfect cell, with the atoms held. Those are the states that were stable in r²SCAN or might become so, and the hybrid hasn't tested any other charge. The valence-band top is the perfect cell's highest level, moved by r²SCAN's step from its k-point to the true top, and the gap of 1.7 eV is HSE06's by our DFT code. These values leave out spin–orbit coupling, which narrows the ground state's gap by 0.27 eV.", "A carrier is widely spread in the hybrid. In so small a cell its exchange with itself and the size correction then make its level too deep, so that isn't settled. In our tests such acceptors came out 0.15 to 0.35 eV deeper than measured.", "A hybrid can put a charge's structures and spins in another order than r²SCAN+rVV10 does, and tends to favour bonds between anions. So any other one that r²SCAN+rVV10 had relaxed was to be repeated too, if by r²SCAN+rVV10's differences of energy it would come within 0.2 eV of being stable in HSE06, within 0.5 eV at a charge that HSE06 hadn't yet run, or within 0.8 eV where it has more such bonds than r²SCAN+rVV10's choice. That added two runs, at a charge of +1 and 0, but none of them changes the stable states.", "As the Fermi level rises through the gap, the defect's charge goes from +2 to 0, then −1, then −2. (+2/0) lies 0.32 eV above the valence-band top and 1.39 eV below the conduction-band bottom. It takes more than one electron at once (negative U), and there the charge +1 lies 0.33 eV higher. (0/−1) isn't settled, and came out 0.37 eV above the valence-band top and 1.34 eV below the conduction-band bottom. (−1/−2) isn't settled, and came out 0.54 eV above the valence-band top and 1.17 eV below the conduction-band bottom.", "Counting from the valence-band top, the study from r²SCAN+rVV10's energies, in the same gap, has (+2/0) at 0.15 eV; (0/−1) at 0.27 eV; (−1/−2) at 0.42 eV.", "At a charge of −2, its 4 nearest Te (at first 2.83 Å away) move about 0.25 Å inwards. At a charge of −1, with one unpaired electron, its 4 nearest Te (at first 2.83 Å away) move about 0.25 Å inwards. At a charge of 0, its 4 nearest Te (at first 2.83 Å away) move by 0.2 to 0.7 Å inwards, and two Te have formed a bond of 2.85 Å. At a charge of +2, one Te atom nearby moves 3.4 Å, into the empty site, and then has 3 Te at 2.85 to 2.98 Å.", "At a charge of −1 a carrier has a wide orbital, which in so small a cell gains up to 0.08 eV too much by exchange with itself, so it may be bound that much less.", "At a charge of +2 it has in effect become Te on Cd's site beside a vacancy of Te. No barrier to that change was calculated, so a plain vacancy may persist, with other levels. Only the nearest neighbours are listed, so longer bonds may be left out."]}, "run_times": {"this_property": ["Our DFT code, r²SCAN single point, 2 runs (8 atoms): 5 s (32 k-points) and 12 s (147 k-points) on 4 vCPUs (Intel Xeon).", "Our DFT code, r²SCAN single point with band energies, 3 runs (8 atoms): from 6 s (32 k-points, bands at 3 k-points) to 19 s (32 k-points, bands at 39 k-points) on 4 vCPUs, summing to 40 s.", "Our DFT code, HSE06 single point (8 atoms, 75 k-points): 46 s on 16 vCPUs (Intel Xeon).", "Our DFT code, r²SCAN DFPT Γ-point phonons, permittivity and Born charges with their ground state (8 atoms, 5×5×5 k-mesh, 7×7×7 k-mesh for the density and further k-points of its own for the field's response): 4.1 min on 4 vCPUs (Intel Xeon 6975P-C).", "pydefect, finite-size charge corrections, 38 runs: 2 to 4 s each on 4 vCPUs, summing to 81 s.", "Its runs, timed or not, include those on the perfect crystal, and the semilocal search for the defect's structures."]}}